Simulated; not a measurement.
{"formula": "TiNi7", "space_group": "Fm-3m", "property": "relaxed structure and formation energy", "method": {"name": "r²SCAN", "program": "dft", "known_error": "On magnetic metals in our tests, it missed measured formation enthalpies by 0.08 eV per atom and volumes by 2% on average. Its competing phases and elements may have used any of our builds. Put on one zero, their energies agreed within 0.13 meV per atom in nine of ten, but about one magnetic run in fifty ended in another state."}, "notes": ["A learned potential took the relaxation's first steps, and DFT finished it. No distortion of lower symmetry was looked for, except any that an order of spins or orbitals brings, so the crystal may be unstable against one.", "The hull is built from a list of measured and predicted phases of these elements, in the same method. Most of those were relaxed by a learned potential and then loosely by DFT, which in a few left the potential's cell as it was.", "In our tests the cohesive energies of 22 transition metals missed by 0.4 eV per atom on average, and a compound carries its elements' errors in proportion.", "The states at the Fermi level are averaged over about 0.1 eV.", "A label such as Ni1 counts that element's sites, in the structure's order.", "The formation energy is relative to ω-Ti (lower in r²SCAN than its usual form) and ferromagnetic fcc Ni.", "Our list of phases has no other structure of this formula, so none was compared.", "r²SCAN can give a metal moments that are too large, or that the real one lacks, and can choose the wrong order."], "values": {"formation_energy_eV_per_atom": -0.154, "energy_above_hull_meV_per_atom": 79, "cohesive_energy_eV_per_atom": 4.81, "band_gap_eV": 0.0, "states_at_fermi_level_per_eV_per_atom": 1.06, "unenhanced_sommerfeld_coefficient_mJ_per_K2_per_mol_of_atoms": 2.51, "density_g_per_cm3": 8.67, "volume_Å3_per_atom": 10.98, "magnetic_order": "ferromagnetic", "kind_of_order_is_decided_in_this_method": true, "net_moment_μB_per_formula_unit": 3.17, "dimensions_of_bonding": 3, "is_polar": false, "nearest_neighbours_Å": {"Ni–Ni": 2.49, "Ti–Ni": 2.49}, "neighbours": {"Ti": "12 Ni at 2.49 Å [cuboctahedron]", "Ni1": "12 Ni at 2.49 Å [cuboctahedron]", "Ni2": "2 Ti at 2.49 Å and 10 Ni at 2.49 Å [cuboctahedron]"}, "lowest_mixture_of_other_formulas": [{"formula": "TiNi3", "space_group": "P6_3/mmc", "share_of_atoms": 0.5, "formation_energy_eV_per_atom": -0.465, "structure_is_from": "the Materials Project"}, {"formula": "Ni", "share_of_atoms": 0.5}], "energy_above_that_mixture_meV_per_atom": 79}, "structure": {"cell": {"a": 7.057}, "sites": [["Ti", "4a", 0, 0, 0], ["Ni", "4b", 0.5, 0.5, 0.5], ["Ni", "24d", 0, 0.25, 0.25]], "relaxed_in": "r²SCAN", "before_relaxation": {"source": "a calculated one from the Alexandria database", "space_group": "Fm-3m", "cell": {"a": 7.132}, "sites": [["Ti", "4a", 0, 0, 0], ["Ni", "4b", 0.5, 0.5, 0.5], ["Ni", "24d", 0, 0.25, 0.25]]}}, "run_times": {"relaxation_and_ground_state": ["The learned potential PET-OMat, first guess at the structure, which DFT may not use (8 atoms): 12 s on 4 vCPUs (AMD EPYC).", "r²SCAN single point, 12 runs: from 3 s (8 atoms, 7×7×7 k-mesh, light settings) to 34 s (16 atoms, 216 k-points, spin-polarised, light settings) on 4 vCPUs, summing to 2.5 min.", "r²SCAN single point, 3 runs (16 atoms, spin-polarised, light settings): from 7 s to 14 s (both of those: 256 k-points) on 16 vCPUs (AMD EPYC), summing to 29 s.", "r²SCAN relaxation (8 atoms, 432 k-points, spin-polarised, 5 steps): 22 s on 4 vCPUs (Intel Xeon).", "r²SCAN single point (16 atoms, 512 k-points, spin-polarised): 23 s on 16 vCPUs (AMD EPYC).", "r²SCAN relaxation (16 atoms, 512 k-points, spin-polarised, 4 steps): 2.4 min on 16 vCPUs (Intel Xeon).", "r²SCAN single point with band energies (8 atoms, 1,024 k-points, bands at 96 k-points, spin-polarised): 32 s on 4 vCPUs (Intel Xeon).", "Together these used 66 vCPU-minutes."]}}